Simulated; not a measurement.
{"formula": "Sc2Nb3Si4", "space_group": "Pnma", "property": "plasma frequency and Fermi velocity", "method": {"name": "r²SCAN", "program": "The DFT code and BoltzTraP2 26.3.1", "known_error": "In our tests on 28 metals, its plasma frequencies missed the measured ones by 13% in the median and were mostly too high, most of all in the magnets Fe and FeSn, at 1.7 and 2.6 times the measured."}, "notes": ["BoltzTraP2 interpolated the bands from 1100 irreducible k-points. The sums over the Fermi surface are at 300 K, without spin–orbit coupling. The plasma frequency is Drude's, unscreened. All electrons are taken to have one mean free path λ, which isn't calculated. Correlations that make electrons heavier are left out."], "structure": {"cell": {"a": 6.697, "b": 13.108, "c": 6.894}, "sites": [["Sc", "8d", 0.0028, 0.0963, 0.1744], ["Nb", "4c", 0.3383, 0.25, 0.9943], ["Nb", "8d", 0.1635, 0.1253, 0.6761], ["Si", "4c", 0.2061, 0.25, 0.3646], ["Si", "4c", 0.4603, 0.25, 0.6131], ["Si", "8d", 0.1671, 0.5392, 0.4677]], "relaxed_in": "r²SCAN", "starting_structure": "a calculated one from the Materials Project"}, "values": {"plasma_frequency_eV": 1.95, "rms_fermi_velocity_1e5_m_per_s": 2.74, "resistivity_times_mean_free_path_1e-16_ohm_m2": 38.0, "lowest_plasma_frequency_eV": 1.55, "highest_plasma_frequency_eV": 2.28, "resistivity_times_mean_free_path_along_best_axis_1e-16_ohm_m2": 28.0, "resistivity_times_mean_free_path_along_worst_axis_1e-16_ohm_m2": 57.5}, "ground_state": {"method": "r²SCAN", "program": "dft", "energy_above_hull_meV_per_atom": 0, "magnetic_order": "none"}, "notes_on_the_results": {"notes": ["The plasma frequency is 2.28 eV along b, 1.96 along a and 1.55 along c, with a root mean square of 1.95. On their own k-mesh, these sums have 0.33 states per eV and atom at the Fermi level.", "The resistivity times λ is 28.0 × 10⁻¹⁶ Ω m² along b, 38.9 along a and 57.5 along c, with a harmonic mean of 38.0."]}, "run_times": {"this_property": ["r²SCAN single point with band energies, 10 runs (36 atoms, 72 k-points): from 26 s (bands at 36 k-points) to 5.2 min (bands at 550 k-points) on 16 vCPUs, summing to 22 min.", "BoltzTraP2, band interpolation and Boltzmann transport, 5 runs (36 atoms, 13 bands): from 3 s (36 irreducible k-points) to 11 s (1,100 irreducible k-points) on 4 vCPUs (AMD EPYC), summing to 26 s.", "Together these used 5.9 vCPU-hours."]}}